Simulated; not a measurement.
{"formula": "Zr2TcPd", "space_group": "Fm-3m", "property": "orbital make-up of the electronic states", "method": {"name": "r²SCAN, with Löwdin's projections of the states", "program": "our DFT code", "known_error": "In our tests on 61 crystals, our DFT code and VASP agreed within 0.05 eV on a centre and 1 point on a share nine times in ten, but another choice of orbitals often changes a share by 10 to 60% of itself, and typically moves a centre by 0.1 eV, or by 0.3 for an early metal's d and 0.7 for a metal's p."}, "notes": ["Our DFT code projects the states on free atoms' orbitals, made orthogonal by Löwdin's method, and our own script averages over energy, so counts and shares are approximate.", "A shell's centre is the mean energy of the middle 80% of its filled states, over all its element's atoms, and its marks are the means around their 10% and 90% points. Its count includes its share of the bonds, so a formally empty shell has one too.", "Energies are from the Fermi level, and states are counted down to −12 eV, or −17 for Zr 4d. A shell may have gaps between its marks, so its centre is a mean and needn't be a level. Weight in a distant band can pull a mark far out, and the centre too.", "Densities of states are of both spins, and are converged to about 5%, except beside narrow peaks and in dips. Those at the Fermi level are averaged over about 0.1 eV, so beside a steep edge they take in its tail.", "The rest of the states lies in shells that aren't named, such as most elements' outer s, or in no orbital, as between the atoms. Most metals' empty p shells aren't projected on, so their neighbours' counts and shares take in part of that weight."], "values": {"filled_shells": {"Zr 4d": {"electrons_per_atom": 2.9, "centre_eV": -2.57, "lower_mark_eV": -4.6, "upper_mark_eV": -0.6}, "Tc 4d": {"electrons_per_atom": 6.3, "centre_eV": -2.04, "lower_mark_eV": -3.9, "upper_mark_eV": -1.2}, "Pd 4d": {"electrons_per_atom": 9.2, "centre_eV": -4.07, "lower_mark_eV": -4.7, "upper_mark_eV": -2.2}}, "states_at_the_fermi_level_per_eV_per_atom": 0.74, "mean_states_per_eV_per_atom_in_ranges_from_the_fermi_level": {"−1.5 to 0 eV": 0.59, "−0.3 to 0 eV": 0.59, "0 to 0.3 eV": 0.84, "0 to 1.5 eV": 0.86}, "shares_at_the_fermi_level_percent": {"Zr 4d": 53, "Tc 4d": 18, "Pd 4d": 14, "the rest": 15}, "states_at_the_fermi_level_per_eV_per_atom_of_its_element": {"Zr 4d": 0.78, "Tc 4d": 0.53, "Pd 4d": 0.41}}, "structure": {"cell": {"a": 6.608}, "sites": [["Zr", "8c", 0.25, 0.25, 0.25], ["Tc", "4a", 0, 0, 0], ["Pd", "4b", 0.5, 0.5, 0.5]], "relaxed_in": "r²SCAN", "starting_structure": "a calculated one from the Materials Project"}, "ground_state": {"method": "r²SCAN", "program": "our DFT code", "energy_above_hull_meV_per_atom": 65, "magnetic_order": "none"}, "notes_on_the_results": {"notes": ["Within 1.5 eV of the Fermi level the density of states, per eV and atom and averaged over about 0.1 eV, is highest (1.56) at the upper end of that range. Within 1.5 eV of the Fermi level it is lowest (0.39) at −0.40 eV.", "The remaining notes are on the crystal's structure and ground state.", "The crystal lies 65 meV per atom above another structure of this formula, one from OQMD in space group P4/mmm."]}, "run_times": {"this_property": ["Our DFT code, r²SCAN single point with density of states (4 atoms, 9×9×9 k-mesh, 17×17×17 k-mesh for the density of states): 8 s on 4 vCPUs (AMD EPYC)."]}}